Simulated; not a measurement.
{"conductor": "CuAl2 (θ phase)", "boundary": "(411) twin boundary", "disorientation_deg": 44, "series": ["The resistance of grain boundaries in CuAl2 (θ phase): twins by 180° about the boundary's normal", "The resistance of the (411) twin boundary in θ phase conductors"], "method": "Landauer transmission at zero bias between two semi-infinite perfect crystals, from plane-wave PAW DFT in our DFT code, in r²SCAN, PBEsol and LAK (the meta-GGA of Lebeda, Aschebrock and Kümmel), all on one structure. The junction's potential comes from a slab of 206 atoms, with about 15 Å or more of each crystal, k-points that span 38 Å or more, a Gaussian smearing of 0.1 eV and no search for lower electronic states. The program then solved that slab again with Fermi–Dirac occupations at 300 K, on k-points that it chose for an error of 1% in the resistance (62 inequivalent ones in r²SCAN, where the table of runs counts the first run's). Each crystal's potential comes from a bulk run of its own. The plane waves fade out smoothly around 450 eV in r²SCAN, 360 eV in PBEsol and 570 eV in LAK. The conductance per area, G, is averaged over the electrons' energies at 300 K, with the atoms at rest, and is summed over 729 inequivalent k-points in r²SCAN, which the program refined. With G₁ and G₂ the perfect crystals' ballistic conductances, the specific resistance is 1/G − (1/G₁ + 1/G₂)/2, a formula that takes the arriving electrons' directions to be randomised. 1 fΩ m² is 10⁻¹⁵ Ω m².", "structure_found_by": "The clean boundary is flat, ordered and at 0 K. 1,462 trials on interatomic potentials, ranked by the learned potential PET-MAD, proposed its forms, at the crystal's own composition. r²SCAN relaxed the best in a periodic bicrystal, whose boundaries are about 13 Å apart, and this is the lowest that ended soundly, or the simplest that ties with it. It was then set between two perfect crystals at r²SCAN's lattice, which were held at the offset of that bicrystal's grains, and r²SCAN relaxed the 18 Å between them again, in a slab with about 7 Å or more of each.", "tests": "On 15 ordered grain boundaries in 11 conductors, 25 Å of each crystal in the slab changed the resistance by at most 0.5%. Relaxing a region about 10 Å thicker around each of those boundaries changed its resistance by at most 2%. As a second code, SIESTA with TBtrans repeated 200 of our smaller ordered boundaries in PBEsol, on the same structures and by the same formula. Of those, 95 had a guest, and 183 were drawn at random. It gave no result on 2 more. Our DFT code's whole resistance differed from SIESTA's by a median 1.3%, and by at most 20%.", "lab_check": "We found no usable measurement of the resistance of a boundary or fault in such a compound. On elemental metals' clean boundaries this method missed its lab check, as in earlier studies, since real polycrystals resisted up to several times as much.", "doubts": ["Some of these results are doubtful; see the notes after them."], "results": {"r²SCAN": {"specific_resistance_fOhm_m2": 0.939, "conductance_per_fOhm_m2": 0.4976, "perfect_crystal's_ballistic_conductance_per_fOhm_m2": 0.934, "percent_of_channels_reflected": 46.7, "program's_estimate_of_the_k_sum's_error_in_the_conductance_percent": 0.7}, "PBEsol": {"specific_resistance_fOhm_m2": 0.855, "conductance_per_fOhm_m2": 0.5292, "perfect_crystal's_ballistic_conductance_per_fOhm_m2": 0.967, "percent_of_channels_reflected": 45.3, "program's_estimate_of_the_k_sum's_error_in_the_conductance_percent": 0.7}, "LAK": {"specific_resistance_fOhm_m2": 0.972, "conductance_per_fOhm_m2": 0.4846, "perfect_crystal's_ballistic_conductance_per_fOhm_m2": 0.916, "percent_of_channels_reflected": 47.1, "program's_estimate_of_the_k_sum's_error_in_the_conductance_percent": 0.7}}, "range_across_methods_as_percent_of_their_mean": 12.7, "resistivity_that_one_such_boundary_across_a_line_every_10_nm_would_add_uOhm_cm": {"r²SCAN": 9.39, "PBEsol": 8.55, "LAK": 9.72}, "copper_calculated_likewise": {"boundary": "Σ5 (210)[001] symmetric tilt boundary", "specific_resistance_fOhm_m2": {"r²SCAN": 0.142, "PBEsol": 0.14, "LAK": 0.146}, "this_boundary's_over_that": {"r²SCAN": 6.6, "PBEsol": 6.1, "LAK": 6.7}}, "the_boundary": {"about": "In r²SCAN, for the clean boundary in the periodic bicrystal. A bond joins unlike atoms within 3.2 Å. An atom is disturbed if its neighbours lie, as a root mean square, over a tenth of the shortest bond from their places in either grain.", "lattice_constants_A": [6.001, 6.001, 4.8], "energy_J_m2": 0.447, "excess_volume_A3_per_A2": 0.09, "repeat's_area_A2": 62.1, "the_boundary's_plane_is": "a mirror", "disturbed_atoms_per_nm2": 35.5, "net_bonds_missing_per_nm2": 3.2, "shortest_distances_A": {"bicrystal": {"Al–Al": 2.66, "Al–Cu": 2.38, "Cu–Cu": 2.37}, "bulk": {"Al–Al": 2.7, "Al–Cu": 2.56, "Cu–Cu": 2.4}}}, "its_electrons": {"method": "r²SCAN", "percent_reflected_at_0.15_eV_below_the_Fermi_level_at_it_and_0.15_eV_above": [47, 47, 47], "least_and_most_Bader_charge_e": {"between_the_crystals": {"Cu": [-3.28, -0.74], "Al": [0.38, 1.46]}, "in_the_lower_crystal": {"Cu": -2.11, "Al": 1.06}}}, "structure": {"repeat_in_the_plane_A": [[7.6847, 0.0, 0.0], [-2.1534, 8.075, 0.0]], "lower_crystal": {"fills_the_heights_below_A": 3.526, "vectors_A": [[-7.6847, 0.0, 0.0], [2.1534, -8.075, 0.0], [-2.9978, 3.48, 1.3929]], "atoms_A": [["Cu", 3.937, 5.465, 5.268], ["Cu", 2.438, 7.205, 5.964], ["Al", 7.777, 6.534, 6.725], ["Al", 2.442, 5.021, 7.293], ["Al", 5.433, 4.389, 7.04], ["Al", 4.785, 7.166, 6.978]]}, "atoms_between_A": [["Cu", 6.935, 1.983, 3.873], ["Al", 3.94, 7.645, 3.927], ["Al", 3.089, 0.206, 4.185], ["Al", 1.593, 5.501, 4.246], ["Al", -1.401, 6.131, 4.501], ["Cu", 5.433, 3.724, 4.561], ["Cu", 3.94, 5.469, 5.277], ["Al", 3.097, 3.055, 5.328], ["Al", 0.09, 3.692, 5.576], ["Al", 0.742, 0.91, 5.647], ["Al", 5.441, 1.546, 5.903], ["Cu", 2.435, 7.206, 5.945], ["Cu", 3.093, 0.866, 6.65], ["Al", 0.084, 6.532, 6.722], ["Al", 4.79, 7.167, 6.978], ["Al", 5.442, 4.393, 7.032], ["Al", 2.429, 5.025, 7.286], ["Cu", 1.59, 2.623, 7.335], ["Cu", 0.073, 4.349, 8.048], ["Al", 6.921, 1.963, 8.146], ["Al", 3.951, 2.568, 8.354], ["Al", 2.448, 7.901, 8.416], ["Al", 1.58, 0.431, 8.642], ["Cu", -1.391, 6.091, 8.784], ["Cu", 4.779, 7.842, 9.425], ["Al", 3.949, 5.407, 9.487], ["Al", 0.937, 6.085, 9.733], ["Al", 1.592, 3.278, 9.773], ["Cu", 5.432, 1.522, 10.195], ["Al", 6.352, 3.958, 10.215], ["Al", 3.111, 0.821, 10.793], ["Cu", 3.959, 3.293, 10.818], ["Al", 0.042, 1.523, 11.138], ["Al", -1.428, 6.743, 11.222], ["Al", 3.21, 7.345, 11.289], ["Cu", 2.291, 4.993, 11.414], ["Al", 2.264, 2.786, 12.625], ["Al", 5.539, 2.371, 12.625], ["Al", 4.58, 5.03, 12.625], ["Al", -0.015, 4.446, 12.625], ["Cu", 1.57, 0.466, 12.625], ["Cu", 1.037, 6.812, 12.625], ["Cu", 2.291, 4.993, 13.835], ["Al", 3.21, 7.345, 13.96], ["Al", -1.428, 6.743, 14.028], ["Al", 0.042, 1.523, 14.111], ["Cu", 3.959, 3.293, 14.431], ["Al", 3.111, 0.821, 14.456], ["Al", 6.352, 3.958, 15.034], ["Cu", 5.432, 1.522, 15.054], ["Al", 1.592, 3.278, 15.476], ["Al", 0.937, 6.085, 15.516], ["Al", 3.949, 5.407, 15.762], ["Cu", 4.779, 7.842, 15.824], ["Cu", -1.391, 6.091, 16.465], ["Al", 1.58, 0.431, 16.607], ["Al", 2.448, 7.901, 16.833], ["Al", 3.951, 2.568, 16.895], ["Al", 6.921, 1.963, 17.103], ["Cu", 0.073, 4.349, 17.201], ["Cu", 1.59, 2.623, 17.914], ["Al", 2.429, 5.025, 17.963], ["Al", 5.442, 4.393, 18.217], ["Al", 4.79, 7.167, 18.271], ["Al", 0.084, 6.532, 18.527], ["Cu", 3.093, 0.866, 18.599], ["Cu", 2.435, 7.206, 19.304], ["Al", 5.441, 1.546, 19.346], ["Al", 0.742, 0.91, 19.602], ["Al", 0.09, 3.692, 19.673], ["Al", 3.097, 3.055, 19.921], ["Cu", 3.94, 5.469, 19.972], ["Cu", 5.433, 3.724, 20.688], ["Al", -1.401, 6.131, 20.748], ["Al", 1.593, 5.501, 21.003], ["Al", 3.089, 0.206, 21.064], ["Al", 3.94, 7.645, 21.322], ["Cu", 6.935, 1.983, 21.376]], "upper_crystal": {"fills_the_heights_above_A": 21.723, "vectors_A": [[7.6847, 0.0, 0.0], [-2.1534, 8.075, 0.0], [2.9978, -3.48, 1.3929]], "atoms_A": [["Cu", 1.594, 2.61, 17.892], ["Cu", 3.093, 0.87, 18.589], ["Al", -2.245, 1.541, 19.349], ["Al", 3.09, 3.054, 19.917], ["Al", 0.098, 3.686, 19.664], ["Al", 0.746, 0.909, 19.602]]}}, "notes_on_the_results": {"doubts": ["Its disturbed atoms lie in separate layers, or spread over more than 9 Å, so it may include a fault beside the named boundary, and its values are those of the whole."]}, "run_times": ["r²SCAN relaxation between two leads, in our DFT code (138 atoms): 11 s on one H200.", "r²SCAN transmission in our DFT code (206 atoms): 283 s on one H200.", "PBEsol transmission in our DFT code (206 atoms): 203 s on one H200.", "LAK transmission in our DFT code (206 atoms): 331 s on one H200."]}